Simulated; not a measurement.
{"formula": "SnV2O7", "space_group": "Pa-3", "property": "pair of antisites", "of": {"defect": "Sn and V on each other's sites", "charge": 0}, "method": {"name": "r²SCAN supercell, relaxed in a fixed cell", "program": "dft", "known_error": "It wasn't checked against measurement; in our tests larger cells changed it by up to 0.52 eV, and may change it by more where the two atoms aren't neighbours or leave their sites."}, "notes": ["Two nearby atoms of unlike elements, from among Sn and V, were exchanged in a supercell of 80 atoms that repeats every 12.4 Å, and all atoms were relaxed in the fixed cell.", "Only the neutral defect was calculated, though in a crystal with a gap a charged one may cost less.", "The values leave out spin–orbit coupling.", "The remaining notes are on the crystal's structure and ground state.", "In our tests on thirteen oxides of pentavalent V, the gap in r²SCAN was from 13% narrower than the measured one to 30% wider, and more often wider."], "structure": {"cell": {"a": 8.77}, "sites": [["Sn", "4a", 0, 0, 0], ["V", "8c", 0.3839, 0.3839, 0.3839], ["O", "4b", 0.5, 0.5, 0.5], ["O", "24d", 0.0616, 0.7011, 0.4033]], "relaxed_in": "r²SCAN", "starting_structure": "a calculated one from the Materials Project"}, "values": {"energy_to_exchange_two_nearby_atoms_eV": 2.51}, "ground_state": {"method": "r²SCAN", "program": "dft", "energy_above_hull_meV_per_atom": 0, "magnetic_order": "none"}, "notes_on_the_results": {"notes": ["The pair is Sn–V (3.66 Å), whose exchange takes 2.51 eV.", "The mean distance to the atoms that were nearest to each site goes from 2.03 to 1.87 Å with V on Sn's site (6 O, which end at 1.70 to 2.01 Å) and from 1.70 to 1.93 Å with Sn on V's site (4 O). The distances that shorten by 0.4 Å or more, to under 3.6 Å, are 1 O–V from 3.97 to 3.47 Å, 1 O–O from 3.99 to 3.37 Å, 1 O–O from 4.18 to 3.54 Å and 1 O–O from 3.99 to 3.55 Å.", "The crystal's gap in r²SCAN is 3.17 eV, and the swap leaves 2.0 empty states in it, about 2.1 eV above the valence band, and 4.0 empty states in it, about 2.5 eV above the valence band.", "The swap is set against the supercell relaxed without it, which lies 0.04 eV under the undistorted crystal. A learned potential (PET-OMat) finds the crystal itself ready to distort, as DFT does, so DFT started from the undistorted crystal. Other minima weren't looked for, and one may be lower."]}, "run_times": {"this_property": ["The learned potential PET-OMat, relaxations of a supercell with an antisite pair (80 atoms, 1 defect position): 2.1 min on 16 vCPUs (AMD EPYC).", "r²SCAN relaxation in a fixed cell, 2 runs (80 atoms, 2×2×2 k-mesh): 64 s (9 steps) and 75 s (7 steps) on 16 vCPUs (AMD EPYC).", "r²SCAN single point (80 atoms, 2×2×2 k-mesh, spin-polarised): 4 s on one H100 GPU.", "r²SCAN single point, 2 runs (80 atoms): 40 s (2×2×2 k-mesh, spin-polarised) and 59 s (16 k-points) on 16 vCPUs.", "r²SCAN single point, 3 runs: from 14 s (40 atoms, 32 k-points) to 3.1 min (80 atoms, 16 k-points) on 4 vCPUs, summing to 3.6 min.", "Together these used 1.9 vCPU-hours and 4 s of an H100.", "Its runs, timed or not, include those on the perfect crystal."]}}